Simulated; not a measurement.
{"what": "the N 1s, Ga 2p, Al 2p and O 1s XPS lines at a defect", "defect": "a vacancy of O", "passivant": "NH", "place": "0.2 Å into the amorphous Al₂O₃ from interface 1, amorphous InGaZn₄O₇ under amorphous Al₂O₃", "stack": "amorphous Al₂O₃ on amorphous InGaZn₄O₇", "series": ["XPS lines: the passivants of one O vacancy (at O215, a vacancy of O) in a stack of amorphous Al₂O₃ on amorphous InGaZn₄O₇, by the passivant"], "model": "The clean cell has 273 atoms and is 11.0 × 11.0 Å in the plane. It repeats 14 Å of amorphous InGaZn₄O₇ and 11 Å of amorphous Al₂O₃, with no vacuum. The periodic stack has 14 Å of amorphous InGaZn₄O₇ and 11 Å of amorphous Al₂O₃, with two abrupt interfaces and no hydrogen. Both glasses were melted and quenched together, with walls to keep their cations from mixing, on the learned potential NEP89, and then annealed on the learned potential PET-MAD, while a restraint kept the layers from polarising along the normal. This one was chosen from 10 that r²SCAN relaxed, by their energies, gaps, built-in fields and odd coordinations. r²SCAN aged it by keeping whichever of 490 local disturbances lowered it, and relaxed its atoms and its period at a fixed area. The disorder of so small a cell leaves a built-in field of about 0.6 V/nm in the amorphous Al₂O₃, in r²SCAN. It is one model of many possible local structures.", "method": "XPS binding energies by ΔSCF in VASP 6.6.1, with plane waves to 420 eV and PAW potentials, in the screened hybrid HSE06, the meta-GGA r²SCAN and the GGA PBEsol, each self-consistent. A binding energy is the total energy with one core electron taken from one atom, less the ground state's, with the atoms held. The valence electrons relax about the hole. The hole is spherical and has no spin, and the other core electrons are frozen, so there are no multiplets, spin–orbit splittings, satellites or widths. The structures were relaxed beforehand in our DFT code's HSE06. The runs have the one k-point (¼, ¼, ¼). The electron leaves the cell, and the hole's periodic images are removed by this study's own solution of Komsa and Pasquarello's model, with the layers' calculated optical permittivities. That leaves a lone hole at its nearest interface, with the thick layer on each side going on for ever, and with any layer of under 8.5 Å between them as it is. No layer has free carriers. The defect has the lowest form that a search found near its site, from starts that were built by rule or proposed by learned potentials. It's named as it was built, and its bonds show what it became. Only a few of the added and near atoms have a hole. Most near ones were picked for a bond to an added atom or for the largest change of their potential in our DFT code, so they aren't typical. Each charge has the spin that a search for lower electronic states found in our DFT code, and keeps it with the hole. Of the charges that stayed at the defect, those given are up to three that HSE06 has lowest as the Fermi level crosses the upper half of the gap of amorphous InGaZn₄O₇, with the one at its top, and the neutral one of a bare O vacancy. None under −4 was tried, and those over +4 only for some impurities and added protons. The defect's own images are removed by that model too, with static permittivities, and its cell is lined up with the clean stack at the far atoms. The PAW files are Al_GW, Ga_d, H, In_d, N, O and Zn. VASP's warning from BRMIX comes once, as a charged cell's run starts from neutral atoms' densities, and is harmless there. Where mixing didn't settle, a run went on by direct minimisation, and any error from FEXCP is that first try's.", "known_errors": "Against measurements, this study's HSE06 values (r²SCAN's at metals) were off on average by 0.32 eV (28.4%) in 55 shifts of atoms at interfaces or defects (with the right sign in 50 of the 51 of 0.3 eV or more), 0.33 eV (12.1%) in 16 shifts between layers (with the right sign in 16 of the 16 of 0.3 eV or more) and 0.42 eV (42% of a typical shift of 1 eV) in 38 lines counted from another element's or from a metal's Fermi level. Our marks are 25% with nine right signs in ten for each of the first two groups, and 0.5 eV for the third. By those, the first misses. Without GeO₂'s values, whose miss led us to change Ge's PAW file, the first group was 0.29 eV (26.6%) off, and the first misses. 49 more measured values have no calculated one. A measured peak's assignment to a bonding is itself often inferred, and some were measured on another shell, as Ga's and Ge's 3d. Of the shifts in the first two groups, Ga's 6 were 0.39 eV (55%) off, too small; O's 12 were 0.50 eV (32.1%) off. As a test of the frozen core, HSE06's shifts between gas molecules were set against all-electron ΔSCF in PySCF: N 1s was, on average over 5 shifts, 0.07 eV (2%) off; Ga 2p was, on average over 2 shifts, 0.08 eV (5%) too large; Al 2p was, on average over 2 shifts, 0.15 eV (12%) off; O 1s was, on average over 15 shifts, 0.02 eV (1%) off. In r²SCAN, a cell of twice the area moved six shifts in three clean stacks by up to 0.04 eV (4% of a shift of 1 eV), and a 4 × 4 mesh of k-points by up to 0.01. A shift between two layers includes this model's interface dipole. Its error can only be judged from the band offsets, which have the functional's own error too. Over this study's defects the size checks average 0.02, 0.03 and 0.07 eV at charges 0, ±1 and ±2 (about 9, 3 and 6% of the initial-state changes), though far-reaching forms have none. At ±3 and ±4, where few have one, the correction for the defect's images averages 0.4 eV (25%). No higher charge has one, so those are the least sure. ", "notes": ["With the defect in charge 0, Ga4 lies 1.3 Å from its own site in the clean stack; 10 bonds beyond the defect's own atoms have formed or broken, so the changes include a rearrangement of the stack."], "conventions": "A shift is positive where the binding energy is higher, and counts from a layer's mean line in the clean stack: Ga 2p and O 1s from that of the amorphous InGaZn₄O₇ and Al 2p and O 1s from that of the amorphous Al₂O₃. A mean line is that of the layer's regular inner atoms, with their mean initial state and the mean screening of up to three of them. A shift's initial-state part is that of the core's Kohn–Sham level in the ground state, and its final-state part is the rest, which comes from how the hole is screened. Where both layers have an element, each atom's shift counts from the layer in which it lies. No shift between the two layers is given, since this model's interface dipole is probably far from a real stack's. Each binding energy is calculated as a difference from the same line in a gas, and put on an absolute scale by the measured N 1s at 405.56 eV in NH₃ (as given in Huang, J. Chem. Theory Comput., 20, 7990, 2024), Al 2p at 79.33 eV in Al(C₅H₇O₂)₃ (as given in Schaaf, Lawrence Berkeley Laboratory preprint LBL-4176, 1975, on an old scale that is probably about 0.2 eV low) and O 1s at 539.9 eV in H₂O (as given in Huang, J. Chem. Theory Comput., 20, 7990, 2024). A shift uses no measured value. The valence edge of amorphous InGaZn₄O₇ is its bulk's, at the layer's middle in the clean stack, in each functional's own bands, and a crystal's includes spin–orbit coupling. Its distance from this cell's last filled level is our DFT code's, with r²SCAN's for PBEsol. A measurement from the Fermi level is higher by that level's height over the edge. An IAO charge is an atom's charge in our DFT code's intrinsic atomic orbitals, in HSE06, without the hole. Atoms keep their numbers in the clean stack. A depth counts from the plane that divides two layers, which an interface's own atoms can lie on either side of. Interface 1 is amorphous InGaZn₄O₇ under amorphous Al₂O₃. Interface 2 is amorphous InGaZn₄O₇ over amorphous Al₂O₃. Added atoms follow the last. A change is an atom's binding energy with the defect, less its own in the clean stack. Places in Å count from the defect's centre, with z across the layers.", "mean_lines_of_the_clean_stack": [{"line": "Ga 2p", "layer": "amorphous InGaZn₄O₇", "inner_atoms": 6, "of_which_a_hole_counts_in_the_mean": 3, "shift_eV": "the zero", "Ga 2p binding energy from the valence edge of amorphous InGaZn₄O₇, less that of gaseous GaCl₃ from the vacuum, eV": {"HSE06": -11.01, "r²SCAN": -10.28, "PBEsol": -10.06}, "standard_deviation_of_their_initial_state_shifts_in_PBEsol_eV": 0.23, "slope_of_the_layer's_initial_state_shifts_along_z_in_PBEsol_eV_per_nm": -0.35, "part of the line that is screening by the other layers, in the continuum model, eV": 0.04}, {"line": "O 1s", "layer": "amorphous InGaZn₄O₇", "inner_atoms": 42, "of_which_a_hole_counts_in_the_mean": 3, "shift_eV": "the zero", "O 1s binding energy from the valence edge of amorphous InGaZn₄O₇, eV": {"HSE06": 527.95, "r²SCAN": 528.76, "PBEsol": 529.07}, "standard_deviation_of_their_initial_state_shifts_in_PBEsol_eV": 0.35, "slope_of_the_layer's_initial_state_shifts_along_z_in_PBEsol_eV_per_nm": -0.35, "part of the line that is screening by the other layers, in the continuum model, eV": 0.03}, {"line": "Al 2p", "layer": "amorphous Al₂O₃", "inner_atoms": 26, "of_which_a_hole_counts_in_the_mean": 3, "shift_eV": "the zero", "Al 2p binding energy on a scale that puts the mean O 1s line of the amorphous Al₂O₃ at 531 eV, eV": {"HSE06": 74.61, "r²SCAN": 74.56, "PBEsol": 74.47}, "standard_deviation_of_their_initial_state_shifts_in_PBEsol_eV": 0.28, "slope_of_the_layer's_initial_state_shifts_along_z_in_PBEsol_eV_per_nm": 0.39, "part of the line that is screening by the other layers, in the continuum model, eV": -0.05}, {"line": "O 1s", "layer": "amorphous Al₂O₃", "inner_atoms": 34, "of_which_a_hole_counts_in_the_mean": 3, "shift_eV": "the zero", "standard_deviation_of_their_initial_state_shifts_in_PBEsol_eV": 0.35, "slope_of_the_layer's_initial_state_shifts_along_z_in_PBEsol_eV_per_nm": 0.39, "part of the line that is screening by the other layers, in the continuum model, eV": -0.05}], "the_same_atoms_in_the_clean_stack": [{"atom": "Ga4", "place": "at interface 1", "bonds_angstrom": {"O77": 1.832, "O115": 1.867, "O215": 1.904, "O248": 1.949}, "iao_charge": 1.13, "Ga 2p shift, eV": {"HSE06": 0.96, "r²SCAN": 0.96, "PBEsol": 0.9}, "parts_of_PBEsol's_shift_eV": {"initial_state": 0.72, "final_state": 0.18}}, {"atom": "Al168", "place": "2.0 Å into the amorphous Al₂O₃ from interface 1", "bonds_angstrom": {"O228": 1.799, "O70": 1.85, "O252": 1.865, "O215": 1.88, "O222": 2.016}, "iao_charge": 1.29, "Al 2p shift, eV": {"HSE06": 0.01, "r²SCAN": -0.03, "PBEsol": -0.02}, "parts_of_PBEsol's_shift_eV": {"initial_state": 0.08, "final_state": -0.1}}, {"atom": "O248", "place": "1.0 Å into the amorphous InGaZn₄O₇ from interface 1", "bonds_angstrom": {"Al185": 1.891, "Ga5": 1.943, "Ga4": 1.949, "Zn34": 2.294}, "iao_charge": -0.84, "O 1s shift, eV": {"HSE06": 1.16, "r²SCAN": 1.15, "PBEsol": 1.07}, "parts_of_PBEsol's_shift_eV": {"initial_state": 0.59, "final_state": 0.48}}], "with_the_defect": [{"charge": "0", "net_spin_moment_mu_B": 0, "place": "at interface 1", "new_bonds_angstrom": {"Ga4–O104": 1.89, "Ga4–N274": 1.88, "Zn28–O91": 2.06, "Zn34–N274": 1.95, "Zn52–O219": 2.01, "Zn53–O255": 2.11, "Al168–N274": 1.9, "N274–H275": 1.01}, "broken_bonds_angstrom": {"Ga4–O248": 3.54, "Ga9–O104": 2.93, "Zn24–O104": 3.26, "Zn28–O219": 3.08, "Zn34–O255": 2.82, "Zn53–O119": 3.44}, "atoms_with_a_hole": [{"atom": "N274", "which": "added", "place": "0.4 Å into the amorphous Al₂O₃ from interface 1", "bonds_angstrom": {"H275": 1.005, "Ga4": 1.882, "Al168": 1.902, "Zn34": 1.954}, "iao_charge": -1.06, "N 1s binding energy on a scale that puts the mean O 1s line of the amorphous Al₂O₃ at 531 eV, eV": {"HSE06": 397.51, "r²SCAN": 397.38, "PBEsol": 397.46}}, {"atom": "Ga4", "which": "bonded to the added N", "place": "0.4 Å into the amorphous Al₂O₃ from interface 1", "bonds_angstrom": {"O115": 1.856, "O77": 1.878, "N274": 1.882, "O104": 1.893}, "iao_charge": 1.08, "Ga 2p shift, eV": {"HSE06": 0.15, "r²SCAN": 0.21, "PBEsol": 0.23}, "parts_of_PBEsol's_shift_eV": {"initial_state": 0.12, "final_state": 0.11}, "change_eV": {"HSE06": -0.81, "r²SCAN": -0.75, "PBEsol": -0.67}, "parts_of_PBEsol's_change_eV": {"initial_state": -0.6, "final_state": -0.07}}, {"atom": "Al168", "which": "bonded to the added N", "place": "2.1 Å into the amorphous Al₂O₃ from interface 1", "bonds_angstrom": {"O228": 1.812, "O70": 1.821, "O252": 1.894, "N274": 1.902, "O222": 2.053}, "iao_charge": 1.27, "Al 2p shift, eV": {"HSE06": -0.42, "r²SCAN": -0.44, "PBEsol": -0.42}, "parts_of_PBEsol's_shift_eV": {"initial_state": -0.25, "final_state": -0.17}, "change_eV": {"HSE06": -0.43, "r²SCAN": -0.41, "PBEsol": -0.4}, "parts_of_PBEsol's_change_eV": {"initial_state": -0.33, "final_state": -0.07}}, {"atom": "O248", "which": "3.4 Å from the defect's centre", "place": "1.2 Å into the amorphous InGaZn₄O₇ from interface 1", "bonds_angstrom": {"Al185": 1.781, "Ga5": 1.843, "Zn34": 2.032}, "bond_angles_degrees": [88, 100, 117], "iao_charge": -0.96, "O 1s shift, eV": {"HSE06": -0.14, "r²SCAN": -0.12, "PBEsol": -0.15}, "parts_of_PBEsol's_shift_eV": {"initial_state": -0.8, "final_state": 0.65}, "change_eV": {"HSE06": -1.3, "r²SCAN": -1.27, "PBEsol": -1.22}, "parts_of_PBEsol's_change_eV": {"initial_state": -1.39, "final_state": 0.17}}], "near_atoms_angstrom": {"N274": [-0.05, -0.35, 0.36], "H275": [0.05, 0.35, -0.36], "Ga4": [1.6, -1.25, 0.39], "Al168": [-0.56, 0.45, 2.0], "Zn34": [-1.53, -1.61, 0.18], "O118": [1.38, 1.94, -0.59], "Zn52": [0.16, 1.5, -2.15], "O259": [0.11, -0.45, -2.79], "O70": [0.31, 2.05, 2.14], "O222": [-1.88, -1.11, 2.12], "O77": [2.13, -1.83, -1.32], "O252": [0.95, -0.17, 2.96], "O228": [-2.14, 1.33, 1.87], "Al166": [0.99, 2.97, 0.83], "O123": [-1.72, 1.82, -2.2], "Zn38": [3.14, 1.17, -0.36], "O115": [1.47, -2.46, 1.8], "O248": [-1.03, -2.97, -1.25], "O104": [3.3, -0.45, 0.62]}, "PBEsol's initial-state changes of the near atoms' lines, with no hole, eV": {"Ga4 2p": -0.6, "Al168 2p": -0.33, "Zn34 2p": 0.15, "O118 1s": -0.34, "Zn52 2p": 0.16, "O259 1s": -0.05, "O70 1s": -0.14, "O222 1s": 0.06, "O77 1s": -0.1, "O252 1s": -0.01, "O228 1s": 0.01, "Al166 2p": -0.08, "O123 1s": 0.06, "Zn38 2p": 0.13, "O115 1s": -0.32, "O248 1s": -1.39, "O104 1s": 0.43}}], "agreement_of_the_functionals_on_the_changes": {"margin": 0.1, "all methods": {"on_each_atom's_sign": {"agree": 3, "disagree": 0}, "on_each_pair's_order": {"agree": 3, "disagree": 0}}, "r²SCAN against HSE06": {"on_each_atom's_sign": {"agree": 3, "disagree": 0}, "on_each_pair's_order": {"agree": 3, "disagree": 0}, "mean_difference": 0.0367, "mean_absolute_difference_as_percent_of_the_mean_size": 4.3, "mean_absolute_difference_in_changes_between_atoms_as_percent_of_their_mean_size": 4.6}, "PBEsol against HSE06": {"on_each_atom's_sign": {"agree": 3, "disagree": 0}, "on_each_pair's_order": {"agree": 3, "disagree": 0}, "mean_difference": 0.0833, "mean_absolute_difference_as_percent_of_the_mean_size": 9.8, "mean_absolute_difference_in_changes_between_atoms_as_percent_of_their_mean_size": 12.6}}, "median minutes for one hole on 32 CPUs, with each functional starting from the last one's orbitals": {"PBEsol": 7.3, "r²SCAN": 5.8, "HSE06": 57.0}, "run_times": ["single points of the ground state in VASP, in PBEsol, then r²SCAN, then HSE06, 2 runs (273 to 274 atoms): 5,150 to 6,936 s each on 32 vCPUs (AMD EPYC).", "single points with a core hole in VASP, in PBEsol, then r²SCAN, then HSE06, 19 runs (273 to 274 atoms): 3,255 to 10,407 s each on 32 vCPUs (AMD EPYC, Intel Xeon)."]}